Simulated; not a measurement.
{"formula": "SrTiGeO5", "space_group": "P2_1/c", "property": "Seebeck coefficient against doping and temperature", "of": {"carriers": "holes"}, "method": {"name": "Boltzmann equation at a constant relaxation time, on HSE06's bands with spin–orbit coupling, as our own script fitted them to its levels and r²SCAN's", "program": "The DFT code and BoltzTraP2 26.3.1", "known_error": "In our only tests with gaps over 1 eV in r²SCAN, on three oxides and TiCoSb, whose gaps reach 2.2 eV, it fell short of all 14 measured coefficients, typically by a third. Our checks add no k-points between the lines that a note describes, so a value can occasionally be off by several times what they show, above all where many bands cross near an edge, as in a supercell."}, "notes": ["Each mass is that of one parabolic band with as many holes and the same conductivity or Seebeck coefficient.", "The values without an axis are for grains of all orientations side by side. In so low a symmetry the axes are the conductivity's principal ones, which are found anew at each doping and temperature.", "While one sign of carrier conducts, the coefficient depends on how the relaxation time changes with energy, and not on its length. The second set of values has scattering in proportion to the density of states, which in doped crystals missed measurements by more, nearly always falling short, and sometimes had the wrong sign.", "Doping only moves the Fermi level in the static crystal's bands, which is crude at 10²¹ per cm³. Phonon drag and polarons are left out, and whether the crystal can be so doped or so heated isn't calculated.", "The remaining notes are on the crystal's structure and ground state.", "In a wide-gap oxide of Ti, V, Nb, Ta, Mo or W, the gap in r²SCAN is typically 0 to 15% below the measured edge of absorption, by our tests."], "caution": "Some of these results are doubtful; see the notes after them.", "structure": {"cell": {"a": 6.801, "b": 9.08, "c": 7.228, "beta": 113.48}, "sites": [["Sr", "4e", 0.2529, 0.0792, 0.2453], ["Ti", "4e", 0.2491, 0.7476, 0.988], ["Ge", "4e", 0.2489, 0.0635, 0.7482], ["O", "4e", 0.0546, 0.1842, 0.5843], ["O", "4e", 0.1499, 0.5457, 0.393], ["O", "4e", 0.2516, 0.6911, 0.7504], ["O", "4e", 0.3461, 0.5439, 0.1008], ["O", "4e", 0.4438, 0.1819, 0.9162]], "relaxed_in": "r²SCAN", "starting_structure": "a calculated one from the Materials Project"}, "values": {"net_doping_per_cm3": [1e+18, 1e+19, 1e+20, 1e+21], "seebeck_coefficient_microvolt_per_K": {"300 K": [740, 541, 344, 154], "600 K": [804, 605, 407, 210], "900 K": [834, 636, 437, 238]}, "seebeck_coefficient_with_scattering_by_density_of_states_microvolt_per_K": {"300 K": [698, 500, 304, 121], "600 K": [769, 571, 373, 177], "900 K": [807, 608, 410, 212]}, "seebeck_coefficient_by_axis_microvolt_per_K": {"best conducting": {"300 K": [735, 537, 339, 148], "600 K": [794, 596, 397, 199], "900 K": [822, 623, 425, 225]}, "second": {"300 K": [746, 548, 351, 166], "600 K": [822, 624, 426, 230], "900 K": [853, 654, 456, 258]}, "third": {"300 K": [null, null, null, null], "600 K": [null, null, null, 214], "900 K": [845, 646, 448, 250]}}, "conductivity_over_relaxation_time_1e18_per_ohm_m_s": {"300 K": [0.0086, 0.086, 0.86, 8.3], "600 K": [0.007, 0.07, 0.7, 6.7], "900 K": [0.0056, 0.056, 0.55, 5.3]}, "conductivity_over_relaxation_time_by_axis_1e18_per_ohm_m_s": {"best conducting": {"300 K": [0.017, 0.17, 1.6, 16], "600 K": [0.013, 0.13, 1.3, 12], "900 K": [0.0096, 0.096, 0.95, 8.9]}, "second": {"300 K": [0.0065, 0.065, 0.65, 6.3], "600 K": [0.0059, 0.059, 0.59, 5.8], "900 K": [0.0051, 0.051, 0.51, 5.0]}, "third": {"300 K": [null, null, null, null], "600 K": [null, null, null, 2.3], "900 K": [0.002, 0.02, 0.2, 1.9]}}, "fermi_level_below_the_valence_band_top_eV": {"300 K": [-0.16, -0.1, -0.04, 0.04], "600 K": [-0.38, -0.26, -0.14, -0.01], "900 K": [-0.61, -0.43, -0.25, -0.07]}, "conductivity_mass_in_electron_masses": {"300 K": [3.3, 3.3, 3.3, 3.4], "600 K": [4.0, 4.0, 4.0, 4.2], "900 K": [5.1, 5.1, 5.1, 5.3]}, "seebeck_mass_in_electron_masses": {"300 K": [6.7, 6.7, 6.7, 6.4], "600 K": [5.5, 5.5, 5.5, 5.2], "900 K": [4.7, 4.7, 4.6, 4.4]}, "highest_power_factor_over_relaxation_time_1e10_W_per_m_K2_s": {"300 K": 20, "600 K": 29, "900 K": 30}, "doping_at_that_power_factor_per_cm3": {"300 K": 9e+20, "600 K": 1e+21, "900 K": 1e+21}, "seebeck_coefficient_at_that_power_factor_microvolt_per_K": {"300 K": 163, "600 K": 210, "900 K": 238}, "gap_of_these_bands_eV": 4.58}, "ground_state": {"method": "r²SCAN", "program": "dft", "energy_above_hull_meV_per_atom": 0, "magnetic_order": "none"}, "notes_on_the_results": {"notes": ["The bands are r²SCAN's, corrected by a fit to HSE06's own levels at 49 k-points. Near the edges the fit misses a point that is left out of it by about 9 meV, on average.", "The bands have a gap of 4.58 eV, against a gap of 3.38 eV in r²SCAN with spin–orbit coupling.", "Within 0.3 eV of their top, the valence bands have maxima at a point near k = (0.37, 0, −0.27) (2 valleys), at the zone-boundary point k = (0.5, 0.5, −0.5) (one valley, 0.03 eV lower), at the zone-boundary point k = (0.5, 0, −0.5) (one valley, shared by 2 bands, 0.04 eV lower), at a point near k = (0, 0.33, 0) (2 valleys, 0.20 eV lower) and further off at other points. Here k is in the reciprocal axes of the conventional cell. Valleys with a barrier of under 15 meV between them count as one. Where two bands cross, the interpolation can make the crossing look like a valley.", "The sums count the calculated bands' states within 1.2 eV of the band edges, with BoltzTraP2's limit on the Fermi function's argument (fd._FD_XMAX) set to 60. For the second set, our script finds the mean squared velocity at each energy in bins of 0.005 meV, on up to eight randomly shifted k-meshes.", "BoltzTraP2 interpolated the bands from 702 k-points that symmetry leaves distinct, and misses further points near the edges by about 3 meV. The crystal's lattice planes lie up to 9.1 Å apart, so each k-point near a band edge was put on a line of 16 across the zone, at right angles to those planes. As a check, the sums were repeated with lines of half as many, and with a Fourier series that is smoother from one line to the next, each time with other random shifts. That changes the given tables of Seebeck coefficients and conductivities by 5% or less, with a coefficient's size taken as at least 86 μV/K and at most 500. Any that it changes by over 5%, or doesn't give, is null, as is an axis's coefficient wherever its conductivity is. So is any mass or power factor that rests on one, or itself changes by over 10%, or whose best doping isn't settled.", "The highest power factor is sought among the dopings of 10¹⁷ to 10²¹ per cm³ that give the coefficient the carriers' own sign, and leave the Fermi level within 0.5 eV of the gap. At 600 and 900 K it is still rising at one of those limits."]}, "run_times": {"this_property": ["r²SCAN+SOC single point with band energies, 7 runs (32 atoms, 24 k-points): from 24 s (bands at 7 k-points) to 83 s (bands at 57 k-points) on 16 vCPUs (AMD EPYC), summing to 6.4 min.", "Gaussian-process model of a hybrid's correction to the bands, 4 runs: 2 to 4 s each on 4 vCPUs (Intel Xeon), summing to 11 s.", "HSE06+SOC single point with band energies, 7 runs (32 atoms, 12 k-points, bands at 6 k-points, light settings): 1.8 to 2.4 min each on 32 vCPUs (AMD EPYC), summing to 14 min.", "r²SCAN+SOC single point with band energies, 10 runs (32 atoms, 24 k-points): from 1.8 min (bands at 52 k-points) to 8.0 min (bands at 53 k-points) on 16 vCPUs (Intel Xeon), summing to 37 min.", "BoltzTraP2, band interpolation and Boltzmann transport, 3 runs (32 atoms, 32 bands): from 35 s (702 irreducible k-points) to 50 s (388 irreducible k-points) on 4 vCPUs (AMD EPYC), summing to 2.0 min.", "BoltzTraP2, band interpolation and search for valleys (32 atoms, 32 bands, 180 irreducible k-points): 3 s on 4 vCPUs (AMD EPYC).", "Together these used 19 vCPU-hours."]}}